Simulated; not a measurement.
{"formula": "Mo2(PO4)3", "space_group": "P1", "property": "band gap and magnetic moments under pressure", "method": {"name": "r²SCAN+U (U = 2.7 eV on Mo), from cells of slightly less and more volume with the shape and atoms relaxed, at 0 K", "program": "dft", "known_error": "In our tests of r²SCAN on nine mostly stiff crystals without moments, the gap's dE/d ln V was on average 1.0 eV from the measured one and its dE/dP 7 meV per GPa, though a soft crystal's error per GPa can be many times that, and those tests say nothing of a magnet's slopes."}, "notes": ["The remaining notes are on the crystal's structure and ground state.", "The gap in r²SCAN+U may be too narrow, but a U on Mo or W can also open a gap in a crystal that is really a metal.", "r²SCAN+U can choose the wrong magnetic order, or give one to a crystal that really has none."], "caution": "Some of these results are doubtful; see the notes after them.", "structure": {"cell": {"a": 8.642, "b": 8.667, "c": 8.885, "alpha": 60.79, "beta": 89.84, "gamma": 59.97}, "sites": [["Mo", "1a", 0, 0, 0], ["Mo", "1a", 0.2064, 0.5708, 0.6446], ["Mo", "1a", 0.4997, 0.9951, 0.5023], ["Mo", "1a", 0.7067, 0.5722, 0.1505], ["P", "1a", 0.1041, 0.5014, 0.3269], ["P", "1a", 0.3198, 0.7801, 0.8282], ["P", "1a", 0.3871, 0.7883, 0.3208], ["P", "1a", 0.6062, 0.0656, 0.8249], ["P", "1a", 0.8201, 0.0717, 0.3267], ["P", "1a", 0.885, 0.5022, 0.82], ["O", "1a", 0.0629, 0.5006, 0.809], ["O", "1a", 0.0647, 0.7152, 0.1586], ["O", "1a", 0.1035, 0.5133, 0.4934], ["O", "1a", 0.129, 0.9249, 0.8412], ["O", "1a", 0.2353, 0.9173, 0.1399], ["O", "1a", 0.2888, 0.3204, 0.3484], ["O", "1a", 0.3024, 0.6294, 0.7975], ["O", "1a", 0.3514, 0.9284, 0.6674], ["O", "1a", 0.342, 0.6522, 0.4769], ["O", "1a", 0.3897, 0.9496, 0.3456], ["O", "1a", 0.4197, 0.2834, 0.7715], ["O", "1a", 0.478, 0.6399, 1.0067], ["O", "1a", 0.5758, 0.6332, 0.3167], ["O", "1a", 0.6026, 0.0382, 0.6691], ["O", "1a", 0.6152, 0.8909, 0.9972], ["O", "1a", 0.6477, 0.0655, 0.3449], ["O", "1a", 0.7226, 0.6749, 0.6447], ["O", "1a", 0.7673, 0.0868, 0.85], ["O", "1a", 0.7983, 0.2564, 0.3231], ["O", "1a", 0.859, 0.0737, 0.1586], ["O", "1a", 0.8385, 0.5092, 0.9817], ["O", "1a", 0.9364, 0.2827, 0.8582], ["O", "1a", 0.9421, 0.4864, 0.2912], ["O", "1a", 0.9923, 0.8607, 0.4997]], "relaxed_in": "r²SCAN+U (U = 2.7 eV on Mo)", "starting_structure": "a calculated one from the Materials Project"}, "values": {"gap_slope_with_pressure_meV_per_GPa": null, "gap_slope_with_log_volume_eV": null, "least_direct_gap_slope_with_log_volume_eV": null, "log_moment_slope_with_log_volume": null, "hydrostatic_bulk_modulus_GPa": null}, "ground_state": {"method": "r²SCAN+U", "program": "dft", "energy_above_hull_meV_per_atom": 16, "band_gap_eV": 0.89, "magnetic_order": "ferromagnetic"}, "notes_on_the_results": {"notes": ["Under pressure the structure rearranges, with atoms moving by up to 0.20 Å, so the numbers that follow may be far off, and don't count as results. With 2% less and more volume (steps of 0.02 in ln V), and the shape and atoms relaxed, in the same magnetic order, the pressure changes by +1.00 and −1.30 GPa, which is a bulk modulus of 57.6 GPa. Each 1% of volume changes a by 0.26%, b by 0.17% and c by 0.52%, and the angles too. The r²SCAN+U gap changes by +56 meV when squeezed and by −40 meV when stretched. Those make no single slope. The squeezed side alone gives a dE/d ln V of −2.78 eV and the stretched side −2.02, and neither counts as a result. The least direct gap changes by +59 meV when squeezed and by −40 meV when stretched. Those make no single slope. The squeezed side alone gives a dE/d ln V of −2.95 eV and the stretched side −2.02, and neither counts as a result. The integral of the spin density's size, which is 0.20 μB per atom, changes by −0.24% when squeezed and by +0.40% when stretched, so d ln m/d ln V is 0.16. The net moment doesn't change.", "Its elastic constants didn't settle whether the structure is mechanically stable, and these results are for it with its symmetry kept.", "The remaining notes are on the crystal's structure and ground state.", "Another structure of this formula, one from the Materials Project in space group P2_1/c, lies 16 meV per atom below the crystal."]}, "run_times": {"this_property": ["r²SCAN+U relaxation in a fixed cell, 11 runs (34 atoms, 108 k-points, spin-polarised): from 3.3 min (1 step) to 20 min (11 steps) on 16 vCPUs, summing to 2.6 h.", "r²SCAN+U single point with band energies, 3 runs (34 atoms, 108 k-points, spin-polarised): from 97 s (bands at 50 k-points) to 3.0 min (bands at 48 k-points) on 16 vCPUs, summing to 7.4 min.", "Together these used 44 vCPU-hours."]}}